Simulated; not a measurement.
{"formula": "TiNi4Pt", "space_group": "F-43m", "property": "electric field gradients and quadrupole couplings", "method": {"name": "r²SCAN", "program": "our DFT code", "known_error": "In our tests on 74 crystals, none a known magnet or with a U, 83 quadrupole couplings lay typically 10% from the measured ones, but small ones can be far off, and in four salts with nearly degenerate d orbitals Fe's Mössbauer splittings were mostly 1.6 to 3 times too large."}, "notes": ["The gradients are for atoms at rest. Vzz is the tensor's principal value of largest size. A coupling is the size of eQVzz/h, for the isotope's tabulated quadrupole moment Q (Stone, IAEA, INDC(NDS)-0833, 2021).", "Spin–orbit coupling is left out, which can move the gradients at and beside Pt. In our tests it moved some heavy elements' by next to nothing, and Bi's in Bi₂Se₃ by over half.", "The gradient at Ni is less sure than the known error says. In our repeats of gradients over 0.3 × 10²¹ V/m² that passed our other checks, our DFT code's and VASP's sizes differed by over a quarter at 17 of 48 sites of Ni and 12 of 44 of Ir, against 4% of all others.", "The gradients are those of the magnetic state, whose order, uneven filling of the orbitals or slight distortion can give a site a gradient or an asymmetry that the structure's symmetry forbids. Where it makes a site's atoms differ, the largest is given. An NQR line leaves out the hyperfine field of that order, which would split it."], "caution": "The crystal's structure or ground state is in some doubt; see the notes after the results.", "values": {"sites": {"Ti": {"Vzz_1e21_V_per_m2": 0.0}, "Ni": {"Vzz_1e21_V_per_m2": 0.8, "asymmetry": 0.0, "Vzz_axis": "along ⟨111⟩", "isotope": "61Ni", "quadrupole_coupling_size_MHz": 3.13, "highest_NQR_line_MHz": 1.56}, "Pt": {"Vzz_1e21_V_per_m2": 0.0}}}, "structure": {"cell": {"a": 6.596}, "sites": [["Ti", "4a", 0, 0, 0], ["Ni", "16e", 0.6245, 0.6245, 0.6245], ["Pt", "4c", 0.25, 0.25, 0.25]], "relaxed_in": "r²SCAN", "starting_structure": "a calculated one from the Alexandria database"}, "ground_state": {"method": "r²SCAN", "program": "our DFT code", "energy_above_hull_meV_per_atom": 48, "magnetic_order": "ferromagnetic"}, "notes_on_the_results": {"notes": ["Among the atoms of Ni, Vzz lies along 4 different directions.", "By Löwdin's projections, Ni's d orbitals hold 8.83 electrons, and dxy + dx²−y² − (dxz + dyz)/2 − dz² is +0.10, with z along the axis of Vzz. These counts move charge from anions to cations, so they compare only between sites with like neighbours, and to about 0.03 electron. A positive imbalance makes Vzz more positive, but uneven p orbitals, which aren't counted, often outweigh it.", "The remaining notes are on the crystal's structure and ground state.", "DFT often gives a metal weak moments that the real one lacks, so this one's may not be real."]}, "run_times": {"this_property": ["Our DFT code, r²SCAN single point with electric field gradients (6 atoms, 18×18×18 k-mesh, spin-polarised): 30 s on 16 vCPUs (AMD EPYC).", "Our DFT code, r²SCAN single point with electric field gradients (6 atoms, 14×14×14 k-mesh, spin-polarised): 57 s on 4 vCPUs (AMD EPYC).", "Our DFT code, r²SCAN single point (6 atoms, 11×11×11 k-mesh, spin-polarised): 46 s on 4 vCPUs (AMD EPYC).", "Together these used 15 vCPU-minutes."]}}